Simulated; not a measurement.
{"formula": "Cs3Rb3MgF8", "space_group": "R-3m", "property": "electric field gradients and quadrupole couplings", "method": {"name": "r²SCAN", "program": "dft", "known_error": "In our tests on 74 crystals, 83 quadrupole couplings of various elements lay typically 10% from the measured ones, and within 25% four times in five, though small ones can be far off."}, "notes": ["The gradients are for atoms at rest. Vzz is the tensor's principal value of largest size. A coupling is the size of eQVzz/h, for the isotope's tabulated quadrupole moment Q (Stone, IAEA, INDC(NDS)-0833, 2021). A site's number counts its element's sites in the structure's order.", "The remaining notes are on the crystal's structure and ground state.", "The gap of a halide in r²SCAN is typically 25 to 35% too narrow, by our tests."], "caution": "Some of these results are doubtful; see the notes after them.", "structure": {"cell": {"a": 7.857, "c": 19.992}, "sites": [["Cs", "9d", 0.5, 0, 0.5], ["Rb", "9e", 0.5, 0, 0], ["Mg", "3a", 0, 0, 0], ["F", "6c", 0, 0, 0.2568], ["F", "18h", 0.1244, 0.8756, 0.0586]], "relaxed_in": "r²SCAN", "starting_structure": "a calculated one from the Alexandria database"}, "values": {"sites": {"Cs": {"Vzz_1e21_V_per_m2": 16.0, "asymmetry": 0.95, "isotope": "133Cs", "quadrupole_coupling_size_MHz": 1.33, "highest_NQR_line_MHz": 0.257}, "Rb": {"Vzz_1e21_V_per_m2": 9.04, "asymmetry": 0.47, "isotope": "87Rb", "quadrupole_coupling_size_MHz": 29.2, "highest_NQR_line_MHz": 15.1}, "Mg": {"Vzz_1e21_V_per_m2": 0.138, "asymmetry": 0.0, "Vzz_axis": "along c", "isotope": "25Mg", "quadrupole_coupling_size_MHz": 0.666, "highest_NQR_line_MHz": 0.2}, "F1": {"Vzz_1e21_V_per_m2": 0.148, "asymmetry": 0.0}, "F2": {"Vzz_1e21_V_per_m2": 2.93, "asymmetry": 0.07}}}, "ground_state": {"method": "r²SCAN", "program": "dft", "energy_above_hull_meV_per_atom": 59, "magnetic_order": "none"}, "notes_on_the_results": {"notes": ["Where the asymmetry is near 1, Vzz's sign and axis say little."]}, "run_times": {"this_property": ["r²SCAN single point with electric field gradients (15 atoms, 5×5×5 k-mesh): 28 s on 4 vCPUs (Intel Xeon)."]}}